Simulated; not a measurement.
{"formula": "Pa2H2SeS2", "space_group": "R-3m", "property": "magnetic ground state among collinear orders", "method": {"name": "r²SCAN+rVV10", "program": "dft", "known_error": "On compounds of Ce, Yb and the actinides in our tests, it told rightly whether a magnet has a net moment or is an antiferromagnet in 29 of 41, and gave moments to 30 of 43 that have no magnetic order. Its competing phases and elements may have used any of our builds. Put on one zero, their energies agreed within 0.13 meV per atom in nine of ten, but about one magnetic run in fifty ended in another state."}, "notes": ["The moments are spins alone, and a site's is that within a sphere whose radius is about 0.4 of its atom's shortest bond.", "The values with spin–orbit coupling rest on a further run, with no atom moved and the spins started along c. All the others leave it out.", "The polarisation is averaged over about 0.1 eV.", "Few compounds of Pa have been made, so a missing competing phase is likelier than usual.", "A partly filled 5f shell has several states in r²SCAN, and a calculation can end in one that is up to 0.1 eV per atom above the lowest, with another gap and another ranking of the magnetic orders.", "The moments on protactinium are the spins alone, without the orbital moment, which opposes the spin and is usually as large or larger. The real moments on protactinium, and their order, may be quite different, or they may vanish.", "r²SCAN+rVV10 can give a metal moments that are too large, or that the real one lacks, and can choose the wrong order."], "caution": "Some of these results are doubtful; see the notes after them.", "values": {"magnetic_order": "ferromagnetic", "kind_of_order_is_decided_in_this_method": false, "net_moment_μB_per_formula_unit": 2.0, "magnetisation_T": 0.18, "site_moments_μB": {"Pa": 0.7}, "spin_polarisation_at_fermi_level_percent": 100, "whole_band_gap_of_the_insulating_spin_eV": 2.57, "with_spin_orbit": {"sizes_of_spin_moments_μB": {"Pa": 0.64}, "net_spin_moment_μB_per_formula_unit": 1.89}, "without_it_on_the_same_k_points": {"sizes_of_spin_moments_μB": {"Pa": 0.7}, "net_spin_moment_μB_per_formula_unit": 2.0}, "list_of_orders": [{"order": "parallel spins", "energy_meV_per_magnetic_atom": 0}, {"order": "spins opposed in none of the Pa–Pa pairs at 3.89 Å, none at 4.69 Å, none at 6.09 Å and all at 6.47 Å", "energy_meV_per_magnetic_atom": 1.7}, {"order": "spins opposed in none of the Pa–Pa pairs at 3.89 Å, all at 4.69 Å, all at 6.09 Å and none at 6.47 Å", "energy_meV_per_magnetic_atom": 18.9}, {"order": "spins opposed in none of the Pa–Pa pairs at 3.89 Å, all at 4.69 Å, all at 6.09 Å and all at 6.47 Å", "energy_meV_per_magnetic_atom": 20}]}, "structure": {"cell": {"a": 3.886, "c": 30.542}, "sites": [["Pa", "6c", 0, 0, 0.266], ["H", "6c", 0, 0, 0.3951], ["Se", "3a", 0, 0, 0], ["S", "6c", 0, 0, 0.1175]], "relaxed_in": "r²SCAN+rVV10", "starting_structure": "a calculated one from the Alexandria database"}, "ground_state": {"method": "r²SCAN+rVV10", "program": "dft", "energy_above_hull_meV_per_atom": 54}, "notes_on_the_results": {"notes": ["By their coarse meshes of k-points, the list's energies can be several meV off.", "The magnetic order is undecided, since the lowest states are too close to rank with confidence. One of them has opposed spins and no net moment, and the values are for another. The pairs that Se bridges at over 140° are Pa–Se–Pa at 6.09 Å (180°).", "This is the lowest state found from 14 collinear starts. The list's distances and energies, per Pa, are from rougher runs with fewer k-points, on the structure relaxed from parallel spins. With the two compared states relaxed and with the full k-points, the best other state lies 1.7 meV per Pa higher. The list leaves out further states, from +25 up.", "It is a half-metal, with its gap in the minority spin. r²SCAN puts the filled 5f levels of protactinium too high and the empty ones too low, which can close a gap, and then makes its magnetic order and spin polarisation unreliable.", "Spin–orbit coupling takes the ground state's density of states at the Fermi level from 0.59 to 0.76 per eV per atom. So large a change may come from a sharp peak, and is then unreliable."]}}